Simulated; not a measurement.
{"material": "amorphous SiO₂/largely crystalline HfO₂ with an oxide layer of 50% Ga and 50% Nb", "family": "dipole layers between amorphous silica and largely crystalline hafnia", "design": {"dopant": "Ga", "codopant": "Nb", "share": 50}, "added_cations_1e14_per_cm2": {"Ga": 3.63, "Nb": 3.63}, "method": "Learned potentials made this structure. NEP89 quenched the two films, and PET-MAD relaxed them, and then, with every mass set to 25 u, melted the middle of the stack at 5000 K, held it at 3200 K for 4.5 ps, cooled it to 1400 K in 9 ps and then to 100 K, and relaxed it. r²SCAN at 500 eV (PAW, Γ point, dipole correction) then relaxed it for up to 12 steps, towards 0.12 eV/Å. Atoms tagged 0 stayed where the potentials put them, and those tagged 2 moved as one body. The undoped stacks' and crystalline oxides' values were calculated beforehand in the DFT code, with the same PAW files. A threshold shift is the vacuum step of a blank, which is the same stack with a layer of HfO₂, less this stack's.", "check_against_measurements": "This method missed its check: for six elements, differences between mean shifts were 0.32 V off, where 0.25 was allowed and predicting no change gives 0.44. That supports a large change's direction, and not its size. The other quantities are unchecked. No measured shift was compared for Ga. No measured shift was compared for Nb.", "limits": "There is no silicon channel, gate metal or fixed charge, and the layer was put at the interface by hand. The potentials have no explicit long-range electrostatics. PET-MAD's energies favour large dipoles more than r²SCAN's do, so it probably exaggerates differences between layers. The slab's free faces can set its gap. The melt's height is fixed by an assumed volume for each oxide, which the added thickness mostly repeats.", "note": "This is one small glass. Its step scatters from glass to glass by 0.6 to 1.2 V, depending on the layer, so only the mean of many is a prediction. A state's shares are as the DFT code divides it among the atoms, and another division would give other shares.", "zero_of_the_shifts": "The blank only adds HfO₂ to HfO₂, which should shift nothing, yet its vacuum step lies 0.26 ± 0.05 V from that of the stack with no layer, for an unknown cause. So the zero of these shifts is unsure by about that much, and those from the blank were mostly more negative than the measured ones. This layer's mean shift is negative from the blank and positive from the stack with no layer, so the calculation doesn't show which way it moves a threshold.", "threshold_shift_of_all_cells_V": {"mean": -0.053, "standard_error": 0.07, "cells": 127, "mean_from_the_stack_with_no_layer": 0.209}, "r2SCAN": {"vacuum_step_hafnia_less_silica_eV": -1.044, "slab_gap_eV": 3.377, "highest_filled_state_shares": {"O": 0.95, "Si": 0.0, "Hf": 0.05, "Ga": 0.0, "Nb": 0.0}, "lowest_empty_state_shares": {"O": 0.34, "Si": 0.01, "Hf": 0.03, "Ga": 0.04, "Nb": 0.58}, "threshold_shift_V": -0.549, "largest_force_left_eV_per_angstrom": 0.095, "dopants": {"Ga": {"effective_coordination_number": 3.96, "oxygen_bond_angstrom": 1.849, "share_of_its_oxygens_on_Si": 0.46, "share_of_its_oxygens_on_Hf": 0.23}, "Nb": {"effective_coordination_number": 4.82, "oxygen_bond_angstrom": 1.923, "share_of_its_oxygens_on_Si": 0.28, "share_of_its_oxygens_on_Hf": 0.5}}, "Si_O_Si_bridges": 41, "oxygens_on_one_Si": 14, "O_O_bonds": 0}, "structure_from_the_learned_potentials": {"cell_angstrom": [10.5, 10.5, 29.0], "elements": "O O O Si O Si O Si O O O Si Si O Si O Si O O Si O O O Si Si O O O Si Si O Si O Si O Si O Si O Si O O Si O Si O O O O Si O O O O O O O O O O Si O Si O Si O O O O O Si O O O O O Hf O Hf Hf Hf Hf O O O O Hf O O Hf O O Hf O O Hf O O Hf O O O Hf O O O O Hf O Hf Hf O O O Hf O Hf O Hf O Hf O O Hf O O O O O O O O O O Hf Hf O Hf O Hf O O Hf O O Ga O O Nb Ga Nb O Nb Ga Ga O O Nb O O O O O O O O O O", "tags": "000101100101110000010110110111000110101010011011010010101100001101010001111121112211212122222212221121112121221222111212111222212112112122122112111111111111111111111111", "positions_angstrom": [[5.747, 2.725, 7.588], [1.735, 3.892, 5.619], [0.318, 4.396, 7.766], [6.248, 3.103, 9.072], [6.294, 5.914, 7.448], [3.625, 4.149, 10.595], [2.41, 4.395, 9.536], [0.259, 4.372, 6.138], [9.318, 0.576, 5.357], [3.647, 8.099, 17.935], [5.131, 6.697, 5.352], [7.346, 4.004, 15.067], [0.918, 4.962, 9.192], [8.638, 2.987, 11.312], [8.843, 1.992, 6.018], [10.344, 5.91, 5.735], [7.461, 5.685, 8.55], [9.013, 8.357, 5.997], [1.593, 8.544, 7.721], [6.726, 7.754, 10.677], [6.5, 4.325, 5.397], [6.914, 6.365, 9.881], [7.756, 2.437, 14.738], [5.953, 2.95, 5.999], [1.471, 8.103, 9.25], [6.31, 7.258, 12.199], [3.918, 0.04, 8.584], [10.412, 4.636, 10.415], [10.108, 3.587, 11.624], [4.257, 8.922, 8.984], [9.634, 3.344, 5.528], [9.035, 6.769, 6.199], [1.346, 0.962, 8.39], [8.806, 1.614, 15.721], [1.919, 2.332, 13.696], [6.416, 5.857, 5.818], [0.561, 8.996, 10.276], [2.049, 9.017, 6.239], [6.843, 1.802, 9.84], [10.226, 0.905, 8.421], [10.151, 4.156, 13.118], [4.352, 7.884, 7.691], [3.193, 3.701, 6.347], [1.048, 6.57, 9.2], [6.431, 6.585, 13.67], [0.735, 9.336, 5.381], [2.97, 8.402, 9.869], [3.748, 5.461, 11.594], [9.304, 1.963, 7.587], [2.101, 1.965, 12.117], [8.743, 6.346, 7.772], [9.842, 10.011, 7.694], [0.699, 2.384, 11.417], [4.4, 3.028, 5.434], [8.178, 8.394, 10.638], [3.531, 5.275, 6.828], [5.031, 3.842, 9.851], [3.298, 2.863, 11.504], [7.236, 1.981, 5.682], [2.794, 10.474, 6.346], [9.833, 9.723, 6.094], [7.792, 6.409, 5.244], [8.168, 1.562, 10.749], [2.202, 3.158, 16.118], [3.943, 6.858, 6.454], [9.489, 0.853, 9.891], [7.516, 4.09, 8.867], [2.039, 5.094, 13.756], [2.828, 7.73, 5.641], [3.059, 2.506, 7.469], [2.815, 0.906, 7.699], [7.249, 7.646, 14.62], [10.009, 8.115, 15.364], [0.327, 0.141, 18.428], [4.07, 3.235, 18.104], [9.671, 5.52, 18.959], [0.469, 5.675, 23.326], [0.459, 3.099, 18.124], [2.562, 1.339, 15.397], [0.568, 1.692, 19.595], [2.22, 8.339, 22.221], [7.468, 5.676, 23.326], [10.446, 9.53, 12.668], [9.171, 2.609, 19.93], [7.469, 6.928, 21.742], [8.413, 1.905, 17.286], [9.218, 8.339, 22.224], [1.637, 10.159, 15.004], [7.466, 4.204, 21.938], [5.715, 3.088, 22.228], [0.467, 9.454, 21.938], [9.217, 4.528, 23.753], [7.47, 0.423, 23.332], [7.466, 1.677, 21.75], [3.097, 0.337, 17.238], [0.468, 0.422, 23.332], [5.723, 9.776, 23.753], [2.218, 4.525, 23.755], [2.224, 4.168, 17.948], [2.249, 2.972, 19.94], [7.471, 9.456, 21.935], [5.491, 0.901, 18.452], [7.554, 8.53, 19.456], [5.71, 2.664, 20.219], [5.713, 1.72, 23.704], [5.145, 5.484, 19.353], [2.216, 6.968, 23.693], [0.43, 6.86, 19.595], [5.718, 6.97, 23.696], [3.967, 5.675, 23.324], [0.707, 3.88, 14.818], [3.965, 4.202, 21.936], [9.216, 9.774, 23.756], [9.22, 1.718, 23.704], [9.144, 4.007, 17.841], [9.361, 8.136, 20.141], [1.984, 9.573, 18.439], [2.215, 1.715, 23.706], [5.081, 0.146, 16.604], [5.715, 4.53, 23.75], [3.997, 1.77, 19.585], [2.164, 5.732, 19.324], [2.325, 7.847, 12.52], [2.216, 3.085, 22.231], [0.468, 6.927, 21.74], [3.968, 6.928, 21.74], [2.22, 9.773, 23.751], [3.576, 5.453, 17.055], [9.22, 6.968, 23.698], [5.636, 8.195, 20.05], [2.165, 8.226, 20.1], [0.468, 1.675, 21.749], [2.503, 7.204, 15.254], [7.793, 10.4, 19.359], [9.216, 3.087, 22.23], [3.916, 6.966, 19.656], [3.965, 1.676, 21.748], [5.721, 8.339, 22.222], [4.855, 6.518, 14.213], [3.97, 0.422, 23.331], [3.973, 9.455, 21.937], [7.146, 3.863, 18.375], [7.332, 1.81, 19.334], [0.468, 4.202, 21.938], [10.283, 2.205, 15.436], [0.868, 7.058, 16.172], [2.448, 0.441, 19.839], [0.834, 7.866, 17.836], [8.108, 8.66, 15.951], [0.031, 9.718, 14.479], [3.142, 6.361, 13.186], [0.687, 5.235, 16.423], [5.462, 4.629, 17.678], [9.264, 9.654, 11.235], [1.626, 9.371, 11.817], [8.103, 7.888, 17.603], [4.492, 1.273, 15.166], [4.202, 7.232, 16.278], [5.976, 3.939, 15.928], [8.043, 0.411, 11.837], [5.564, 8.686, 9.939], [5.827, 6.428, 16.894], [2.484, 0.424, 11.892], [9.018, 10.496, 15.261], [7.067, 5.093, 13.836], [4.744, 8.897, 15.69], [8.608, 4.554, 15.961], [6.986, 10.006, 16.449]]}, "structure_after_r2SCAN": {"cell_angstrom": [10.5, 10.5, 29.0], "elements": "O O O Si O Si O Si O O O Si Si O Si O Si O O Si O O O Si Si O O O Si Si O Si O Si O Si O Si O Si O O Si O Si O O O O Si O O O O O O O O O O Si O Si O Si O O O O O Si O O O O O Hf O Hf Hf Hf Hf O O O O Hf O O Hf O O Hf O O Hf O O Hf O O O Hf O O O O Hf O Hf Hf O O O Hf O Hf O Hf O Hf O O Hf O O O O O O O O O O Hf Hf O Hf O Hf O O Hf O O Ga O O Nb Ga Nb O Nb Ga Ga O O Nb O O O O O O O O O O", "tags": "000101100101110000010110110111000110101010011011010010101100001101010001111121112211212122222212221121112121221222111212111222212112112122122112111111111111111111111111", "positions_angstrom": [[5.747, 2.725, 7.588], [1.735, 3.892, 5.619], [0.318, 4.396, 7.766], [6.232, 3.126, 9.071], [6.294, 5.914, 7.448], [3.632, 4.251, 10.556], [2.395, 4.476, 9.517], [0.259, 4.372, 6.138], [9.318, 0.576, 5.357], [3.812, 8.445, 17.703], [5.131, 6.697, 5.352], [7.554, 4.155, 14.882], [0.892, 5.006, 9.179], [8.616, 2.982, 11.279], [8.843, 1.992, 6.018], [10.344, 5.91, 5.735], [7.461, 5.685, 8.55], [9.013, 8.357, 5.997], [1.593, 8.544, 7.721], [6.785, 7.83, 10.601], [6.5, 4.325, 5.397], [6.956, 6.406, 9.867], [7.876, 2.562, 14.591], [5.953, 2.95, 5.999], [1.482, 8.125, 9.252], [6.35, 7.384, 12.112], [3.918, 0.04, 8.584], [10.344, 4.681, 10.357], [10.076, 3.616, 11.554], [4.273, 8.933, 8.965], [9.634, 3.344, 5.528], [9.035, 6.769, 6.199], [1.346, 0.962, 8.39], [8.92, 1.764, 15.613], [1.884, 2.477, 13.576], [6.416, 5.857, 5.818], [0.589, 9.061, 10.248], [2.049, 9.017, 6.239], [6.788, 1.815, 9.85], [10.226, 0.905, 8.421], [10.096, 4.217, 13.031], [4.352, 7.884, 7.691], [3.193, 3.701, 6.347], [1.001, 6.613, 9.205], [6.506, 6.683, 13.554], [0.735, 9.336, 5.381], [2.992, 8.404, 9.85], [3.775, 5.553, 11.55], [9.304, 1.963, 7.587], [2.103, 2.072, 12.025], [8.743, 6.346, 7.772], [9.842, 10.011, 7.694], [0.7, 2.454, 11.304], [4.4, 3.028, 5.434], [8.238, 8.467, 10.545], [3.531, 5.275, 6.828], [5.026, 3.928, 9.793], [3.316, 2.951, 11.436], [7.236, 1.981, 5.682], [2.794, 10.474, 6.346], [9.833, 9.723, 6.094], [7.792, 6.409, 5.244], [8.122, 1.559, 10.743], [2.278, 3.477, 15.919], [3.943, 6.858, 6.454], [9.46, 0.856, 9.879], [7.516, 4.09, 8.867], [1.921, 5.282, 13.624], [2.828, 7.73, 5.641], [3.059, 2.506, 7.469], [2.815, 0.906, 7.699], [7.336, 7.736, 14.493], [10.107, 8.271, 15.161], [0.447, 0.408, 18.18], [4.21, 3.53, 17.86], [9.812, 5.776, 18.835], [0.595, 5.977, 23.064], [0.587, 3.328, 17.889], [2.605, 1.626, 15.277], [0.707, 1.939, 19.362], [2.346, 8.642, 21.96], [7.594, 5.978, 23.064], [10.522, 9.757, 12.621], [9.301, 2.911, 19.667], [7.595, 7.23, 21.481], [8.484, 2.11, 17.142], [9.344, 8.641, 21.963], [1.721, 10.341, 15.101], [7.592, 4.506, 21.677], [5.841, 3.39, 21.966], [0.593, 9.756, 21.677], [9.342, 4.83, 23.492], [7.595, 0.726, 23.07], [7.592, 1.979, 21.489], [3.271, 0.722, 17.134], [0.594, 0.725, 23.071], [5.848, 10.078, 23.492], [2.344, 4.828, 23.494], [2.34, 4.458, 17.762], [2.386, 3.246, 19.668], [7.597, 9.759, 21.673], [5.656, 1.19, 18.18], [7.679, 8.775, 19.232], [5.809, 2.934, 19.953], [5.839, 2.022, 23.443], [5.342, 5.773, 19.19], [2.342, 7.27, 23.432], [0.565, 7.162, 19.37], [5.844, 7.273, 23.434], [4.093, 5.978, 23.062], [0.609, 4.098, 14.759], [4.09, 4.504, 21.674], [9.342, 10.077, 23.495], [9.345, 2.02, 23.443], [9.301, 4.265, 17.75], [9.506, 8.44, 19.895], [2.114, 9.862, 18.195], [2.341, 2.018, 23.445], [5.174, 0.398, 16.353], [5.841, 4.832, 23.488], [4.121, 2.013, 19.299], [2.289, 6.016, 19.146], [2.355, 7.956, 12.435], [2.342, 3.387, 21.969], [0.594, 7.229, 21.479], [4.094, 7.23, 21.479], [2.346, 10.076, 23.49], [3.72, 5.789, 16.957], [9.346, 7.271, 23.436], [5.747, 8.489, 19.798], [2.302, 8.525, 19.845], [0.594, 1.978, 21.487], [2.622, 7.354, 15.073], [7.916, 10.641, 19.131], [9.342, 3.39, 21.968], [4.05, 7.242, 19.393], [4.091, 1.979, 21.487], [5.847, 8.642, 21.96], [4.932, 6.6, 14.104], [4.096, 0.725, 23.07], [4.098, 9.758, 21.676], [7.301, 4.171, 18.193], [7.442, 2.044, 19.108], [0.594, 4.505, 21.677], [10.425, 2.273, 15.324], [0.982, 7.294, 15.989], [2.538, 0.712, 19.636], [0.982, 8.149, 17.614], [8.208, 8.781, 15.794], [0.144, 9.946, 14.432], [3.138, 6.477, 13.13], [0.779, 5.504, 16.349], [5.609, 4.912, 17.526], [9.305, 9.716, 11.209], [1.669, 9.489, 11.75], [8.312, 8.014, 17.439], [4.532, 1.553, 14.963], [4.351, 7.512, 16.058], [6.225, 4.229, 15.798], [8.015, 0.409, 11.828], [5.612, 8.741, 9.868], [5.963, 6.742, 16.722], [2.528, 0.536, 11.819], [9.074, 10.64, 15.187], [7.226, 5.221, 13.65], [4.736, 9.182, 15.384], [8.93, 4.626, 15.694], [7.01, 10.049, 16.317]]}, "run_times": ["melt and quench of 2 cells with the learned potential PET-MAD, 64 runs (168 atoms): 3,096 to 5,842 s each on 4 vCPUs (AMD EPYC, Intel Xeon).", "r²SCAN relaxation, 127 runs (168 atoms): 116 to 860 s each on 16 vCPUs (AMD EPYC, Intel Xeon).", "HSE06 single point, 4 runs (168 atoms): 423 to 811 s each on 16 vCPUs (AMD EPYC, Intel Xeon)."]}